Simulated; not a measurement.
{"formula": "Sr2Pd4ZnGe3", "space_group": "P-4m2", "property": "relaxed structure and formation energy", "method": {"name": "r²SCAN", "program": "dft", "known_error": "On alloys and other crystals with few anions or none in our tests, it missed measured formation enthalpies by 0.05 eV per atom and volumes by 1.5% on average. Its competing phases and elements may have used any of our builds. Put on one zero, their energies agreed within 0.13 meV per atom in nine of ten, but about one magnetic run in fifty ended in another state."}, "notes": ["A learned potential took the relaxation's first steps, and DFT finished it. No distortion of lower symmetry was looked for, except any that an order of spins or orbitals brings, so the crystal may be unstable against one.", "The hull is built from a list of measured and predicted phases of these elements, in the same method. Most of those were relaxed by a learned potential and then loosely by DFT, which in a few left the potential's cell as it was.", "In our tests the cohesive energies of 22 transition metals missed by 0.4 eV per atom on average, and a compound carries its elements' errors in proportion.", "The states at the Fermi level are averaged over about 0.1 eV.", "A label such as Pd1 counts that element's sites, in the structure's order.", "Our list of phases has no other structure of this formula, so none was compared."], "values": {"formation_energy_eV_per_atom": -0.707, "energy_above_hull_meV_per_atom": 20, "cohesive_energy_eV_per_atom": 4.02, "band_gap_eV": 0.0, "states_at_fermi_level_per_eV_per_atom": 0.51, "unenhanced_sommerfeld_coefficient_mJ_per_K2_per_mol_of_atoms": 1.19, "density_g_per_cm3": 7.45, "volume_Å3_per_atom": 19.7, "magnetic_order": "none", "dimensions_of_bonding": 3, "is_polar": false, "nearest_neighbours_Å": {"Pd–Ge": 2.52, "Pd–Zn": 2.55, "Sr–Zn": 3.35}, "neighbours": {"Sr": "2 Zn at 3.35 Å, 6 Ge (2 at 3.35 and 4 at 3.38 Å) and 8 Pd at 3.36 Å [1 more Ge at 3.78 Å]", "Pd1 and Pd2": "4 Ge at 2.54 Å, 4 Pd at 3.12 Å and 4 Sr at 3.36 Å", "Pd3": "3 Ge (1 at 2.52 and 2 at 2.55 Å), 2 Zn at 2.55 Å and 4 Sr at 3.36 Å", "Zn": "4 Pd at 2.55 Å, 4 Ge at 3.12 Å and 4 Sr at 3.35 Å", "Ge1": "4 Pd at 2.55 Å, 4 Zn at 3.12 Å and 4 Sr at 3.35 Å", "Ge2": "5 Pd (1 at 2.52 and 4 at 2.54 Å) and 4 Sr at 3.38 Å [1 more Sr at 3.78 Å]"}, "shortest_distances_of_other_pairs_Å": {"Ge–Ge": 3.99}, "lowest_mixture_of_other_formulas": [{"formula": "Sr3Pd4Ge4", "space_group": "Immm", "share_of_atoms": 0.55, "formation_energy_eV_per_atom": -0.773, "structure_is_from": "OQMD"}, {"formula": "SrPd2Ge2", "space_group": "I4/mmm", "share_of_atoms": 0.25, "formation_energy_eV_per_atom": -0.731, "structure_is_from": "the Materials Project"}, {"formula": "PdZn", "space_group": "P4/mmm", "share_of_atoms": 0.2, "formation_energy_eV_per_atom": -0.596, "structure_is_from": "the Materials Project"}], "energy_above_that_mixture_meV_per_atom": 20}, "structure": {"cell": {"a": 4.418, "c": 10.091}, "sites": [["Sr", "2g", 0, 0.5, 0.251], ["Pd", "1a", 0, 0, 0], ["Pd", "1b", 0.5, 0.5, 0], ["Pd", "2g", 0, 0.5, 0.6267], ["Zn", "1c", 0.5, 0.5, 0.5], ["Ge", "1d", 0, 0, 0.5], ["Ge", "2g", 0, 0.5, 0.8767]], "relaxed_in": "r²SCAN", "before_relaxation": {"source": "a calculated one from the Alexandria database", "space_group": "P-4m2", "cell": {"a": 4.491, "c": 10.018}, "sites": [["Sr", "2g", 0, 0.5, 0.2508], ["Pd", "1a", 0, 0, 0], ["Pd", "1b", 0.5, 0.5, 0], ["Pd", "2g", 0, 0.5, 0.6266], ["Zn", "1c", 0.5, 0.5, 0.5], ["Ge", "1d", 0, 0, 0.5], ["Ge", "2g", 0, 0.5, 0.8784]]}}, "notes_on_the_results": {"notes": ["The formation energy is relative to fcc Sr (ferromagnetic in r²SCAN, unlike the real metal; the moments lower that metal by about 8 meV per Sr atom), fcc Pd (ferromagnetic in r²SCAN, unlike the real metal; the moments lower that metal by about 10 meV per Pd atom), hcp Zn and diamond Ge.", "No lower state came from starting with parallel or opposed spins."]}, "run_times": {"relaxation_and_ground_state": ["The learned potential PET-MAD, first guess at the structure, which DFT may not use (10 atoms): 11 s on 4 vCPUs (AMD EPYC).", "r²SCAN single point, 12 runs (10 atoms): from 14 s (192 k-points, light settings) to 30 s (192 k-points, spin-polarised, light settings) on 4 vCPUs (AMD EPYC), summing to 4.1 min.", "r²SCAN single point, 2 runs (20 atoms, spin-polarised, light settings): 17 s (98 k-points) and 29 s (128 k-points) on 16 vCPUs (AMD EPYC).", "r²SCAN relaxation, 2 runs (10 atoms): 12 s (196 k-points, 6 steps) and 18 s (432 k-points, 5 steps) on 16 vCPUs.", "r²SCAN single point with band energies (10 atoms, 256 k-points, bands at 115 k-points): 14 s on 16 vCPUs (AMD EPYC).", "Together these used 41 vCPU-minutes."]}}